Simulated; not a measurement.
{"formula": "Ba3TiBi3", "space_group": "Cmce", "property": "Bader charges", "method": {"name": "r²SCAN+rVV10, with Bader's analysis of the density", "program": "our DFT code", "known_error": "In our tests on over 100 crystals, our DFT code's and VASP's mean charges of an element differed by 0.01 e in the median, and by about 0.3 e at most, in perchlorates, where our DFT code's match a calculation with all the electrons."}, "notes": ["Sites are numbered by element in the order of the structure's list, and are given only where an element's atoms differ by 0.05 e or more.", "A Bader charge is not an oxidation state: in a salt it's usually smaller, and in an alloy it also counts how the atoms share the space.", "Our own script averages the atoms' charges, and gives any maximum of the density on a bond between two like atoms of a non-metal or metalloid to those atoms.", "Electrons between the atoms, as in an electride, count as an atom's unless the density has a maximum there.", "The values leave out spin–orbit coupling.", "The remaining notes are on the crystal's structure and ground state.", "r²SCAN+rVV10 can give a metal moments that are too large, or that the real one lacks, and can choose the wrong order."], "caution": "The crystal's structure or ground state is in some doubt; see the notes after the results.", "structure": {"cell": {"a": 21.432, "b": 7.39, "c": 14.416}, "sites": [["Ba", "8f", 0, 0.1783, 0.1559], ["Ba", "16g", 0.1752, 0.1934, 0.8685], ["Ti", "8d", 0.417, 0, 0], ["Bi", "8f", 0, 0.2199, 0.4003], ["Bi", "16g", 0.1587, 0.1987, 0.6192]], "relaxed_in": "r²SCAN+rVV10", "starting_structure": "a calculated one from the Alexandria database"}, "values": {"mean_charges_e": {"Ba": 1.28, "Ti": 1.1, "Bi": -1.65}, "charges_of_unlike_sites_e": {"Bi1": -1.6, "Bi2": -1.67}, "mean_basin_volumes_Å3": {"Ba": 32.4, "Ti": 14.9, "Bi": 57.7}}, "ground_state": {"method": "r²SCAN+rVV10", "program": "our DFT code", "energy_above_hull_meV_per_atom": 44, "magnetic_order": "ferromagnetic", "kind_of_order_is_decided_in_this_method": false}, "notes_on_the_results": {"notes": ["The remaining notes are on the crystal's structure and ground state.", "The magnetic order is undecided, since the lowest states are too close to rank with confidence.", "The ground state's Fermi level lies about 0.3 eV above a gap of about 0.5 eV, with 2 electrons between them for every 28 atoms."]}, "run_times": {"this_property": ["Our DFT code, r²SCAN+rVV10 single point with Bader charges (28 atoms, 96 k-points, spin-polarised): 6.4 min on 16 vCPUs (Intel Xeon)."]}}